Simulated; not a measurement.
{"formula": "Bi2Ge3O9", "space_group": "P6_3/m", "property": "the elastic constants, and the bulk, shear and Young's moduli, in a hybrid", "method": {"name": "small strains in a hybrid, starting from the crystal as relaxed in r²SCANh", "program": "dft", "run_in": "r²SCANh", "as_run": ["The DFT code strained the relaxed crystal in r²SCANh. Its stresses are corrected for a coarse k-mesh by runs of r²SCAN."], "in_general": "The crystal is strained slightly along each independent direction, in the hybrid that relaxed it and its own magnetic order. Each cell's atoms are relaxed on a coarse k-mesh, and r²SCAN's change of stress on a fine one corrects for that, except in a magnetic or correlated insulator, or where a strain nearly closes r²SCAN's gap. The moduli are Hill's means at 0 K. The DFT code relaxes the crystal and each strained cell's atoms, and gives the stresses. Our own scripts combine them and fit the constants."}, "notes": ["The DFT code strained the relaxed crystal in r²SCANh. Its stresses are corrected for a coarse k-mesh by runs of r²SCAN."], "structure": {"cell": {"a": 6.998, "c": 9.869}, "sites": [["Bi", "4f", "1/3", "2/3", 0.0256], ["Ge", "6h", 0.2912, 0.0748, 0.25], ["O", "6h", 0.0662, 0.8014, 0.25], ["O", "12i", 0.0807, 0.6523, 0.6031]], "relaxed_in": "r²SCANh", "starting_structure": "a measured one from the Crystallography Open Database"}, "values": {"bulk_modulus_in_GPa": 49, "shear_modulus_in_GPa": 36, "Young's_modulus_in_GPa": 86}, "notes_on_the_results": {"notes": ["Elastic constants in GPa (atoms relaxed under strains of about 1%, x along a and y in the plane of a and b): C₁₁ = 111, C₁₂ = 14.7, C₁₃ = 29.7, C₃₃ = 77.0, C₄₄ = 30.5.", "A polycrystal, by Hill's mean: bulk modulus 49.5 GPa, shear modulus 35.7 GPa, Young's modulus 86.4 GPa, Poisson's ratio 0.21.", "Held at the hybrid's lattice and not its own, and with its atoms relaxed, r²SCAN gives a bulk modulus of 51.9 GPa and a shear modulus of 35.2 GPa."]}, "run_times": {"this_calculation": ["r²SCAN relaxation in a fixed cell for the elastic constants, 5 runs (28 atoms, 75 k-points): from 12 s to 80 s (both of those: 5 steps) on 16 vCPUs, summing to 3.1 min.", "r²SCANh relaxation in a fixed cell for the elastic constants, 4 runs (28 atoms, 2×2×2 k-mesh): from 11 s (3 steps) to 21 s (4 steps) on 16 vCPUs (AMD EPYC), summing to 64 s.", "r²SCAN single point for the elastic constants, 6 runs (28 atoms): from 10 s (2×2×2 k-mesh) to 17 s (75 k-points) on 4 vCPUs, summing to 77 s.", "r²SCAN single point for the elastic constants, 2 runs (28 atoms, 75 k-points): 12 s each on 16 vCPUs (AMD EPYC).", "Together these used 79 vCPU-minutes."]}}